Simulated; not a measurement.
{"formula": "SrPdSb3", "space_group": "Pbcm", "property": "Mössbauer parameters", "of": {"nucleus": "121Sb"}, "method": {"name": "r²SCAN+rVV10", "program": "dft", "known_error": "In our tests its isomer shifts missed 16 measured ones by 0.5 mm/s on average, and its quadrupole couplings missed 83 measured ones of various elements, three of them Sb's, by 10% in the median."}, "notes": ["The parameters are for atoms at rest. Velocities are for the γ ray of 37.13 keV. The coupling is eQVzz, for the ground level's tabulated quadrupole moment Q of −543 mb (Stone, IAEA, INDC(NDS)-0833, 2021). A site's number counts its element's sites in the structure's order.", "The isomer shift is against InSb, from the density at the nucleus by a straight line that is fitted to the measured shifts of 16 sites. In our tests that line put InSb itself at +0.47 mm/s, and not at zero. How well it ranks similar crystals hasn't been tested.", "Spin–orbit coupling is left out, which can move the gradients at and beside Sb. In our tests it moved some heavy elements' by next to nothing, and Bi's in Bi₂Se₃ by over half."], "values": {"sites": {"Sb1": {"isomer_shift_mm_per_s": -1.32, "quadrupole_coupling_mm_per_s": 18.91, "Vzz_1e21_V_per_m2": -43.1, "asymmetry": 0.01, "Vzz_axis": "along a"}, "Sb2": {"isomer_shift_mm_per_s": -0.01, "quadrupole_coupling_mm_per_s": -7.9, "Vzz_1e21_V_per_m2": 18.0, "asymmetry": 0.22, "Vzz_axis": "towards a neighbouring Sb"}, "Sb3": {"isomer_shift_mm_per_s": -2.02, "quadrupole_coupling_mm_per_s": 5.02, "Vzz_1e21_V_per_m2": -11.4, "asymmetry": 0.38, "Vzz_axis": "at 41° to its shortest bond (to Pd)"}}, "mean_isomer_shift_mm_per_s": -1.12}, "structure": {"cell": {"a": 13.947, "b": 6.185, "c": 6.153}, "sites": [["Sr", "4d", 0.1919, 0.0087, 0.25], ["Pd", "4c", 0.4092, 0.25, 0], ["Sb", "4c", 1.0004, 0.25, 0], ["Sb", "4d", 0.2965, 0.522, 0.25], ["Sb", "4d", 0.439, 0.8867, 0.25]], "relaxed_in": "r²SCAN+rVV10", "starting_structure": "a calculated one from the Alexandria database"}, "ground_state": {"method": "r²SCAN+rVV10", "program": "dft", "energy_above_hull_meV_per_atom": 63, "magnetic_order": "none"}, "notes_on_the_results": {"notes": ["By Löwdin's projections, Sb1's valence shell holds 1.64 s and 3.40 p electrons, of which the p orbital along the axis of Vzz holds 1.45 electrons, and the two across it 0.98 each on average; Sb2's valence shell holds 1.58 s and 3.58 p electrons, of which the p orbital along the axis of Vzz holds 1.05 electrons, and the two across it 1.26 each on average; Sb3's valence shell holds 1.73 s and 3.15 p electrons, of which the p orbital along the axis of Vzz holds 1.14 electrons, and the two across it 1.01 each on average. These counts move charge from anions to cations, so they compare only between sites with like neighbours, and to about 0.03 electron. In our tests such counts followed large changes of a gradient, but not always those of about 10%. In a few test crystals an s electron was worth about −19 mm/s of shift, and a p electron +1."]}, "run_times": {"this_property": ["r²SCAN+rVV10 single point with electric field gradients, 2 runs (20 atoms): 40 s (168 k-points) and 1.7 min (384 k-points) on 16 vCPUs (Intel Xeon).", "r²SCAN+rVV10 single point (20 atoms, 168 k-points): 88 s on 16 vCPUs (Intel Xeon).", "Together these used 62 vCPU-minutes."]}}